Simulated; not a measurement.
{"fragment": "C2", "formula": "C2", "face": "NbSi₂(10-12)", "about": "Part of a network of reactions for the thermal atomic layer deposition of NbSi2 on itself. The slab was cut from the crystal at rev-vdW-DF2's lattice (a = 4.810, c = 6.607 Å), and is 7.6 Å thick, with its lowest 52% of atoms held and Si outermost. In rev-vdW-DF2 it had the lowest surface energy, by only 1 to 3%, of 24 endings of 6 low-index faces that aren't polar, each in its smallest cell, at chemical potentials midway between those of the film's equilibria with its two neighbouring solids. In rev-vdW-DF2's tests of this slab with Cl, CO and an adatom, a finer k-mesh than the energies' moved an energy of adsorption by up to 0.006 eV (0.5%), a wider cell (where the site was the same) by 0.01 eV (1.0%), and more held layers by 0.03 eV (2.5%), where the percentages are of those energies' mean size.", "method": "Plane-wave PAW DFT. rev-vdW-DF2 made the structures and vibrations, from starts that learned potentials proposed, and r²SCAN+rVV10, optB88-vdW and RPBE are single points on those structures. optB88-vdW is close kin to rev-vdW-DF2, so their agreement shows little, and RPBE has no dispersion, so it binds large fragments too weakly. A star marks what is adsorbed. Each fragment is alone in its cell on a clean face, where a film that grows is crowded and rough. Energies are electronic, with no zero-point energy unless they say so. The slab is Nb27Si60, with its lowest 45 atoms held, in a cell of 1.53 nm² by 20 Å, with a dipole correction. Its k-mesh is 2×2 shifted for structures and 3×3 shifted for energies, which are extrapolated from a Gaussian smearing of 0.2 eV. Each energy had a search for lower electronic states. rev-vdW-DF2's also tested for a magnet, and the other methods have spin only where it found one. Free molecules and solids were relaxed in rev-vdW-DF2 too, in cells and meshes of their own, and each method has one cutoff for them and the slab. Atoms count as bonded within 1.22 times the sum of their covalent radii plus 0.1 Å, and hollows of different stacking aren't told apart. Wavenumbers are with the slab held still, so by the reduced mass the stretch of a bond to one of its atoms is too low, by up to about half where that atom is much the lighter.", "search": "The learned potential PET-MAD relaxed 40 starts, which were made by docking it at random sites. It then tried 16 changes to the lowest. Another learned potential relaxed 48 more starts. DFT relaxed 5 of the proposed structures.", "known_errors": ["Against 9 binding energies of H, O and small molecules on Ru, Rh and Ir, derived from measurements, the mean absolute error was 0.33 eV (29% of the mean size) in rev-vdW-DF2, 0.49 (43%) in r²SCAN+rVV10, 0.33 (29%) in optB88-vdW and 0.29 (25%) in RPBE. In rev-vdW-DF2, all of them were too strong. RPBE's error is mostly that of NH₃ and two alkanes, which it binds too weakly or not at all. In rev-vdW-DF2, 7 differences between them of over 0.2 eV (0.61 on average) were 25% off, and 100% had the right sign. So rev-vdW-DF2 missed our pass mark (0.2 eV and 25%, with differences under 50% off and 85% right in sign). Trends between faces are barely tested. No measured case had a halogen, a precursor or a large ligand, or was on Mo or a compound.", "No measured case had B, Si, P, a bare cluster or a C–C scission, and the error in an energy of formation grows with each atom.", "A random 75 early fragments were searched again, about three times as hard and from another seed. In rev-vdW-DF2 that found a state over 0.1 eV lower (3% of a mean formation energy) in 6 of them, by at most 0.8 eV. The larger ones among them had had about 50 to 65 starts on PET-MAD, where later ones have 112."], "formation_energy_eV": {"reaction": "2 CH4(g) → C2* + 4 H2(g)", "rev-vdW-DF2": 3.25, "r²SCAN+rVV10": 3.63, "optB88-vdW": 3.26, "RPBE": 3.87, "range": "0.62 eV, 18% of their mean size (0.38 eV without RPBE)", "signs": "agree"}, "formation_energy_per_atom_eV": {"rev-vdW-DF2": 1.62, "r²SCAN+rVV10": 1.82, "optB88-vdW": 1.63, "RPBE": 1.94}, "in_rev-vdW-DF2": {"bonded": "C to 2 Nb and 1 Si (×2)", "bonds_to_the_slab_Å": {"C1–Si(s)": [1.8], "C1–Nb(s)": [2.31, 2.35], "C2–Si(s)": [1.93], "C2–Nb(s)": [2.33, 2.58]}, "own_bonds_Å": {"C1–C2": 1.34}, "bader_charge_e": -2.15, "bader_charges_e": {"C1": -1.22, "C2": -0.93}, "work_function_eV": {"clean": 4.98, "with_it": 4.92}, "d_band_centre_of_the_bonded_atoms_when_clean_eV": 0.6, "largest_move_of_a_slab_atom_Å": 0.36, "wavenumbers_cm-1": "216 377 391 428 577 1463", "poses_and_their_eV_above_it_on_the_structures_mesh": [["C to 2 Nb and 1 Si (×2)", 0.0], ["C to 1 Nb and 1 Si; C to 1 Nb and 2 Si", 0.07], ["C to 2 Nb; C to 1 Nb and 2 Si", 0.12]], "structure_Å": "C1 0.00 0.00 0.28; C2 0.64 1.17 0.20; Nb(s) -1.25 0.86 -1.51; Nb(s) 1.70 -0.33 -1.24; Si(s) -0.68 -1.58 -0.26; Si(s) 2.24 2.14 -0.29"}, "run_times": ["a search for a fragment's poses with the learned potential PET-MAD (89 atoms): 165 s on 16 vCPUs (Intel Xeon).", "relaxations with a learned potential, and not DFT (89 atoms): 5 s on one shared H100.", "rev-vdW-DF2 relaxation of a slab, 6 runs (87 to 89 atoms): 33 to 71 s each on 16 vCPUs (AMD EPYC).", "rev-vdW-DF2 single point on a slab, with a search for lower electronic states, 4 runs (87 to 89 atoms): 21 to 811 s each on 16 vCPUs (AMD EPYC, Intel Xeon).", "r²SCAN+rVV10 single point on a slab, with a search for lower electronic states, 2 runs (87 to 89 atoms): 115 to 127 s each on 16 vCPUs (AMD EPYC, Intel Xeon).", "optB88-vdW single point on a slab, with a search for lower electronic states, 2 runs (87 to 89 atoms): 49 to 54 s each on 16 vCPUs (Intel Xeon).", "RPBE single point on a slab, with a search for lower electronic states, 2 runs (87 to 89 atoms): 27 to 30 s each on 16 vCPUs (AMD EPYC).", "rev-vdW-DF2 force constants of an adsorbate by finite differences in the DFT code (89 atoms): 250 s on 16 vCPUs (Intel Xeon)."]}